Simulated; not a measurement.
{"formula": "LaAgMo2O8", "space_group": "P-3m1", "property": "refractive index and optical absorption", "method": {"name": "r²SCAN by independent particles, moved to HSE06's gap, without excitons, local fields, phonons or spin–orbit coupling", "program": "dft", "known_error": "In our tests on 54 crystals with direct gaps over 1.2 eV, it missed the refractive index measured below the gap by 3% on average, while Abbe numbers were about a quarter too high, and absorption near the edge was often only half the measured."}, "notes": ["r²SCAN misplaces the f levels of La, so the transitions from or to them are unreliable.", "The onsets share the error of HSE06's gap. In our tests on 35 oxides of early transition metals to which it gave over 4 eV, HSE06's gap was always wider than the measured one, mostly an edge of absorption, by 1.0 eV on average.", "The remaining notes are on the crystal's structure and ground state.", "r²SCAN puts Cu's and Ag's filled d levels too high, so such a compound's gap is typically 0.8 to 1.5 eV too narrow, and can close."], "caution": "Some of these results are doubtful; see the notes after them.", "structure": {"cell": {"a": 6.081, "c": 6.718}, "sites": [["Ag", "1a", 0, 0, 0], ["La", "1b", 0, 0, 0.5], ["Mo", "2d", "1/3", "2/3", 0.179], ["O", "2d", "1/3", "2/3", 0.9245], ["O", "6i", 0.1724, 0.8276, 0.2655]], "relaxed_in": "r²SCAN", "starting_structure": "a calculated one from the Alexandria database"}, "values": {"refractive_index_at_long_wavelengths": 1.91, "electronic_permittivity": 3.66, "refractive_index_at_589_nm": 1.96, "refractive_index_at_589_nm_by_polarisation": {"across c": 1.95, "along c": 1.98}, "birefringence_at_long_wavelengths": 0.035, "birefringence_at_589_nm": 0.029, "abbe_number": 28, "onset_of_direct_absorption_at_1_per_μm_eV": 4.75, "onset_above_band_gap_eV": 0.0, "onset_of_direct_absorption_at_10_per_μm_eV": 4.77, "direct_absorption_at_589_nm_per_μm": 0, "efficiency_of_an_ideal_solar_cell_0.5_μm_thick_by_direct_absorption_percent": 0.0}, "ground_state": {"method": "r²SCAN", "program": "dft", "energy_above_hull_meV_per_atom": 100, "magnetic_order": "none"}, "notes_on_the_results": {"notes": ["Every transition is moved up by 1.19 eV, which makes the least direct gap 4.75 eV, as in HSE06. That is also its band gap.", "The transition across r²SCAN's least direct gap, at M, is forbidden or nearly so: its Kane energy 2|p|²/m is under 0.01 eV. The first transition at that point whose mean Kane energy is 1 eV or more lies 1.85 eV higher. But absorption is strong just above that gap, so the transition across the least direct gap doesn't describe the edge.", "Up to 12 eV, the mean ε₂, smoothed by 0.1 eV, has peaks of 2.0 at 5.1 eV, 6.1 at 6.5 eV, 5.9 at 9.5 eV and 3.1 at 11.0 eV.", "Spin–orbit coupling, which is left out, narrows the band gap by 0.07 eV, and may move the onsets by as much.", "The remaining notes are on the crystal's structure and ground state.", "The crystal lies 100 meV per atom above another structure of this formula, one from Alexandria in space group I-4."]}, "run_times": {"this_property": ["HSE06 single point with band energies (12 atoms, 3×3×3 k-mesh, bands at 6 k-points): 16 s on 16 vCPUs (AMD EPYC).", "r²SCAN single point with independent-particle optics (12 atoms, 5×5×5 k-mesh, 119 bands, k·p interpolation between the k-points): 41 s on 4 vCPUs (AMD EPYC).", "r²SCAN single point with independent-particle optics (12 atoms, 5×5×5 k-mesh, 1 k-point for the optics, 46 empty bands): 16 s on 4 vCPUs (AMD EPYC).", "Together these used 8.1 vCPU-minutes."]}}